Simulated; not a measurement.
{"series": "A free film of a compound in the phase polar orthorhombic (Pca2₁) with (001) faces, 6 layers of cations thick, in a 1×2 cell, at its crystal's own lattice, with 2 × (OH⁻ added on the polarisation's positive face and H⁺ added on its negative one) in the cell, doped with 1 × (2 Sc for the host's cation and 1 O vacancy) in the cell", "what_changes": "the compound", "about": "These values are gathered from the members' own records, and the series may have further members that aren't given here. A pair of members is compared in the methods that have both. The methods disagree on it if two put it in opposite orders, each by more than any stated margin, and it's otherwise too close to tell if one is within that margin. Signs are counted likewise. A percentage is null where the mean size is within the margin. Agreement between methods doesn't show that they're right.", "quantities": [{"quantity": "the segregation energy from the middle to the top layer, in eV for each atom of the first-named dopant", "methods_and_checks": ["Single points, in VASP unless another code is named, on r²SCAN+rVV10 structures that the learned potential PET-MAD searched, at 0 K with static nuclei. One-shot HSE06 is HSE06's energy and levels on r²SCAN+rVV10's orbitals, without self-consistency. Each member is in the lowest form that was found to keep its phase and its dopants' depth, and their sites in those needn't be alike. r²SCAN+rVV10's segregation energies, against 4 estimated from annealed surfaces (Y in ZrO2 and Al2O3, Ca in MgO and Mg in Al2O3): 143% off on average (our mark is 50%), and 3 are too large in size; 4 of 4 have the right sign. This missed our marks. Their trends across dopants, and the solution energies, are unchecked. A search with twice the effort, from another seed, found a lower form, by over 0.05 eV a cell, in 3 of 35 of the dopants' depths that keep their phase. The largest gain was 1.05 eV a cell, or 70% of their mean solution energy."], "members": [{"member": "HfO2", "note": "Its record lists doubts. With the dopants in the middle, the bonds of a face's layer change by 0.48 Å, though the film passes our mark, so the values that count from it include that rearrangement. Its top is the polarisation's negative face.", "r²SCAN+rVV10": -0.434, "r²SCAN": -0.331, "PBEsol": -0.338, "LDA": -0.497, "one-shot HSE06": -0.277}, {"member": "ZrO2", "note": "Its record lists doubts. With the dopants in the middle, the bonds of a face's layer change by 0.49 Å, though the film passes our mark, so the values that count from it include that rearrangement. Its top is the polarisation's negative face.", "r²SCAN+rVV10": -0.389, "r²SCAN": -0.301, "PBEsol": -0.32, "LDA": -0.477, "one-shot HSE06": -0.275}, {"member": "Hf0.5Zr0.5O2", "note": "Its record lists doubts. With the dopants in the middle, the bonds of a face's layer change by 0.48 Å, though the film passes our mark, so the values that count from it include that rearrangement. Its top is the polarisation's negative face.", "r²SCAN+rVV10": -0.483, "r²SCAN": -0.377, "PBEsol": -0.399, "LDA": -0.571, "one-shot HSE06": -0.335}], "agreement": {"margin": 0.03, "all methods": {"on_each_member's_sign": {"agree": 3, "disagree": 0}, "on_each_pair's_order": {"agree": 2, "disagree": 0, "too_close_to_tell": 1}}, "r²SCAN against r²SCAN+rVV10": {"on_each_member's_sign": {"agree": 3, "disagree": 0}, "on_each_pair's_order": {"agree": 2, "disagree": 0, "too_close_to_tell": 1}, "mean_difference": 0.099, "mean_absolute_difference_as_percent_of_the_mean_size": 22.7, "mean_absolute_difference_in_changes_between_members_as_percent_of_their_mean_size": 19.1}, "PBEsol against r²SCAN+rVV10": {"on_each_member's_sign": {"agree": 3, "disagree": 0}, "on_each_pair's_order": {"agree": 2, "disagree": 0, "too_close_to_tell": 1}, "mean_difference": 0.083, "mean_absolute_difference_as_percent_of_the_mean_size": 19.1, "mean_absolute_difference_in_changes_between_members_as_percent_of_their_mean_size": 28.7}, "LDA against r²SCAN+rVV10": {"on_each_member's_sign": {"agree": 3, "disagree": 0}, "on_each_pair's_order": {"agree": 2, "disagree": 0, "too_close_to_tell": 1}, "mean_difference": -0.0797, "mean_absolute_difference_as_percent_of_the_mean_size": 18.3, "mean_absolute_difference_in_changes_between_members_as_percent_of_their_mean_size": 26.6}, "one-shot HSE06 against r²SCAN+rVV10": {"on_each_member's_sign": {"agree": 3, "disagree": 0}, "on_each_pair's_order": {"agree": 2, "disagree": 0, "too_close_to_tell": 1}, "mean_difference": 0.14, "mean_absolute_difference_as_percent_of_the_mean_size": 32.1, "mean_absolute_difference_in_changes_between_members_as_percent_of_their_mean_size": 45.7}}}, {"quantity": "the segregation energy from the middle to the bottom layer, in eV for each atom of the first-named dopant", "methods_and_checks": ["Single points, in VASP unless another code is named, on r²SCAN+rVV10 structures that the learned potential PET-MAD searched, at 0 K with static nuclei. One-shot HSE06 is HSE06's energy and levels on r²SCAN+rVV10's orbitals, without self-consistency. Each member is in the lowest form that was found to keep its phase and its dopants' depth, and their sites in those needn't be alike. r²SCAN+rVV10's segregation energies, against 4 estimated from annealed surfaces (Y in ZrO2 and Al2O3, Ca in MgO and Mg in Al2O3): 143% off on average (our mark is 50%), and 3 are too large in size; 4 of 4 have the right sign. This missed our marks. Their trends across dopants, and the solution energies, are unchecked. A search with twice the effort, from another seed, found a lower form, by over 0.05 eV a cell, in 3 of 35 of the dopants' depths that keep their phase. The largest gain was 1.05 eV a cell, or 70% of their mean solution energy."], "members": [{"member": "HfO2", "note": "Its record lists doubts. With the dopants in the middle, the bonds of a face's layer change by 0.48 Å, though the film passes our mark, so the values that count from it include that rearrangement. Its top is the polarisation's negative face.", "r²SCAN+rVV10": -0.056, "r²SCAN": -0.011, "PBEsol": 0.009, "LDA": -0.017, "one-shot HSE06": 0.022}, {"member": "ZrO2", "note": "Its record lists doubts. With the dopants in the middle, the bonds of a face's layer change by 0.49 Å, though the film passes our mark, so the values that count from it include that rearrangement. Its top is the polarisation's negative face.", "r²SCAN+rVV10": -0.173, "r²SCAN": -0.126, "PBEsol": -0.154, "LDA": -0.221, "one-shot HSE06": -0.1}, {"member": "Hf0.5Zr0.5O2", "note": "Its record lists doubts. With the dopants in the middle, the bonds of a face's layer change by 0.48 Å, though the film passes our mark, so the values that count from it include that rearrangement. Its top is the polarisation's negative face.", "r²SCAN+rVV10": -0.138, "r²SCAN": -0.097, "PBEsol": -0.077, "LDA": -0.1, "one-shot HSE06": -0.07}], "agreement": {"margin": 0.03, "all methods": {"on_each_member's_sign": {"agree": 2, "disagree": 0, "too_close_to_tell": 1}, "on_each_pair's_order": {"agree": 2, "disagree": 0, "too_close_to_tell": 1}}, "r²SCAN against r²SCAN+rVV10": {"on_each_member's_sign": {"agree": 2, "disagree": 0, "too_close_to_tell": 1}, "on_each_pair's_order": {"agree": 2, "disagree": 0, "too_close_to_tell": 1}, "mean_difference": 0.0443, "mean_absolute_difference_as_percent_of_the_mean_size": 36.2, "mean_absolute_difference_in_changes_between_members_as_percent_of_their_mean_size": 5.1}, "PBEsol against r²SCAN+rVV10": {"on_each_member's_sign": {"agree": 2, "disagree": 0, "too_close_to_tell": 1}, "on_each_pair's_order": {"agree": 3, "disagree": 0}, "mean_difference": 0.0483, "mean_absolute_difference_as_percent_of_the_mean_size": 39.5, "mean_absolute_difference_in_changes_between_members_as_percent_of_their_mean_size": 39.3}, "LDA against r²SCAN+rVV10": {"on_each_member's_sign": {"agree": 2, "disagree": 0, "too_close_to_tell": 1}, "on_each_pair's_order": {"agree": 3, "disagree": 0}, "mean_difference": 0.00967, "mean_absolute_difference_as_percent_of_the_mean_size": 34.1, "mean_absolute_difference_in_changes_between_members_as_percent_of_their_mean_size": 74.4}, "one-shot HSE06 against r²SCAN+rVV10": {"on_each_member's_sign": {"agree": 2, "disagree": 0, "too_close_to_tell": 1}, "on_each_pair's_order": {"agree": 2, "disagree": 0, "too_close_to_tell": 1}, "mean_difference": 0.073, "mean_absolute_difference_as_percent_of_the_mean_size": 59.7, "mean_absolute_difference_in_changes_between_members_as_percent_of_their_mean_size": 8.5}}}, {"quantity": "the solution energy in the middle, against the dopants' and the host's own compounds, in eV for each atom of the first-named dopant", "methods_and_checks": ["Single points, in VASP unless another code is named, on r²SCAN+rVV10 structures that the learned potential PET-MAD searched, at 0 K with static nuclei. One-shot HSE06 is HSE06's energy and levels on r²SCAN+rVV10's orbitals, without self-consistency. Each member is in the lowest form that was found to keep its phase and its dopants' depth, and their sites in those needn't be alike. r²SCAN+rVV10's segregation energies, against 4 estimated from annealed surfaces (Y in ZrO2 and Al2O3, Ca in MgO and Mg in Al2O3): 143% off on average (our mark is 50%), and 3 are too large in size; 4 of 4 have the right sign. This missed our marks. Their trends across dopants, and the solution energies, are unchecked. A search with twice the effort, from another seed, found a lower form, by over 0.05 eV a cell, in 3 of 35 of the dopants' depths that keep their phase. The largest gain was 1.05 eV a cell, or 70% of their mean solution energy."], "members": [{"member": "HfO2", "note": "Its record lists doubts. With the dopants in the middle, the bonds of a face's layer change by 0.48 Å, though the film passes our mark, so the values that count from it include that rearrangement. Its top is the polarisation's negative face.", "r²SCAN+rVV10": 0.098, "r²SCAN": 0.036, "PBEsol": 0.029, "LDA": 0.111, "one-shot HSE06": 0.011}, {"member": "ZrO2", "note": "Its record lists doubts. With the dopants in the middle, the bonds of a face's layer change by 0.49 Å, though the film passes our mark, so the values that count from it include that rearrangement. Its top is the polarisation's negative face.", "r²SCAN+rVV10": 0.21, "r²SCAN": 0.15, "PBEsol": 0.128, "LDA": 0.222, "one-shot HSE06": 0.116}, {"member": "Hf0.5Zr0.5O2", "note": "Its record lists doubts. With the dopants in the middle, the bonds of a face's layer change by 0.48 Å, though the film passes our mark, so the values that count from it include that rearrangement. Its top is the polarisation's negative face.", "r²SCAN+rVV10": 0.192, "r²SCAN": 0.13, "PBEsol": 0.118, "LDA": 0.212, "one-shot HSE06": 0.1}], "agreement": {"margin": 0.03, "all methods": {"on_each_member's_sign": {"agree": 2, "disagree": 0, "too_close_to_tell": 1}, "on_each_pair's_order": {"agree": 2, "disagree": 0, "too_close_to_tell": 1}}, "r²SCAN against r²SCAN+rVV10": {"on_each_member's_sign": {"agree": 3, "disagree": 0}, "on_each_pair's_order": {"agree": 2, "disagree": 0, "too_close_to_tell": 1}, "mean_difference": -0.0613, "mean_absolute_difference_as_percent_of_the_mean_size": 36.8, "mean_absolute_difference_in_changes_between_members_as_percent_of_their_mean_size": 1.8}, "PBEsol against r²SCAN+rVV10": {"on_each_member's_sign": {"agree": 2, "disagree": 0, "too_close_to_tell": 1}, "on_each_pair's_order": {"agree": 2, "disagree": 0, "too_close_to_tell": 1}, "mean_difference": -0.075, "mean_absolute_difference_as_percent_of_the_mean_size": 45.0, "mean_absolute_difference_in_changes_between_members_as_percent_of_their_mean_size": 11.6}, "LDA against r²SCAN+rVV10": {"on_each_member's_sign": {"agree": 3, "disagree": 0}, "on_each_pair's_order": {"agree": 2, "disagree": 0, "too_close_to_tell": 1}, "mean_difference": 0.015, "mean_absolute_difference_as_percent_of_the_mean_size": 9.0, "mean_absolute_difference_in_changes_between_members_as_percent_of_their_mean_size": 7.1}, "one-shot HSE06 against r²SCAN+rVV10": {"on_each_member's_sign": {"agree": 2, "disagree": 0, "too_close_to_tell": 1}, "on_each_pair's_order": {"agree": 2, "disagree": 0, "too_close_to_tell": 1}, "mean_difference": -0.091, "mean_absolute_difference_as_percent_of_the_mean_size": 54.6, "mean_absolute_difference_in_changes_between_members_as_percent_of_their_mean_size": 6.2}}}, {"quantity": "the solution energy in the top layer, against the dopants' and the host's own compounds, in eV for each atom of the first-named dopant", "methods_and_checks": ["Single points, in VASP unless another code is named, on r²SCAN+rVV10 structures that the learned potential PET-MAD searched, at 0 K with static nuclei. One-shot HSE06 is HSE06's energy and levels on r²SCAN+rVV10's orbitals, without self-consistency. Each member is in the lowest form that was found to keep its phase and its dopants' depth, and their sites in those needn't be alike. r²SCAN+rVV10's segregation energies, against 4 estimated from annealed surfaces (Y in ZrO2 and Al2O3, Ca in MgO and Mg in Al2O3): 143% off on average (our mark is 50%), and 3 are too large in size; 4 of 4 have the right sign. This missed our marks. Their trends across dopants, and the solution energies, are unchecked. A search with twice the effort, from another seed, found a lower form, by over 0.05 eV a cell, in 3 of 35 of the dopants' depths that keep their phase. The largest gain was 1.05 eV a cell, or 70% of their mean solution energy."], "members": [{"member": "HfO2", "note": "Its record lists doubts. With the dopants in the middle, the bonds of a face's layer change by 0.48 Å, though the film passes our mark, so the values that count from it include that rearrangement. Its top is the polarisation's negative face.", "r²SCAN+rVV10": -0.336, "r²SCAN": -0.295, "PBEsol": -0.309, "LDA": -0.386, "one-shot HSE06": -0.266}, {"member": "ZrO2", "note": "Its record lists doubts. With the dopants in the middle, the bonds of a face's layer change by 0.49 Å, though the film passes our mark, so the values that count from it include that rearrangement. Its top is the polarisation's negative face.", "r²SCAN+rVV10": -0.179, "r²SCAN": -0.15, "PBEsol": -0.192, "LDA": -0.256, "one-shot HSE06": -0.158}, {"member": "Hf0.5Zr0.5O2", "note": "Its record lists doubts. With the dopants in the middle, the bonds of a face's layer change by 0.48 Å, though the film passes our mark, so the values that count from it include that rearrangement. Its top is the polarisation's negative face.", "r²SCAN+rVV10": -0.291, "r²SCAN": -0.247, "PBEsol": -0.281, "LDA": -0.359, "one-shot HSE06": -0.235}], "agreement": {"margin": 0.03, "all methods": {"on_each_member's_sign": {"agree": 3, "disagree": 0}, "on_each_pair's_order": {"agree": 2, "disagree": 0, "too_close_to_tell": 1}}, "r²SCAN against r²SCAN+rVV10": {"on_each_member's_sign": {"agree": 3, "disagree": 0}, "on_each_pair's_order": {"agree": 3, "disagree": 0}, "mean_difference": 0.038, "mean_absolute_difference_as_percent_of_the_mean_size": 14.1, "mean_absolute_difference_in_changes_between_members_as_percent_of_their_mean_size": 9.6}, "PBEsol against r²SCAN+rVV10": {"on_each_member's_sign": {"agree": 3, "disagree": 0}, "on_each_pair's_order": {"agree": 2, "disagree": 0, "too_close_to_tell": 1}, "mean_difference": 0.008, "mean_absolute_difference_as_percent_of_the_mean_size": 6.2, "mean_absolute_difference_in_changes_between_members_as_percent_of_their_mean_size": 25.5}, "LDA against r²SCAN+rVV10": {"on_each_member's_sign": {"agree": 3, "disagree": 0}, "on_each_pair's_order": {"agree": 2, "disagree": 0, "too_close_to_tell": 1}, "mean_difference": -0.065, "mean_absolute_difference_as_percent_of_the_mean_size": 24.2, "mean_absolute_difference_in_changes_between_members_as_percent_of_their_mean_size": 17.2}, "one-shot HSE06 against r²SCAN+rVV10": {"on_each_member's_sign": {"agree": 3, "disagree": 0}, "on_each_pair's_order": {"agree": 3, "disagree": 0}, "mean_difference": 0.049, "mean_absolute_difference_as_percent_of_the_mean_size": 18.2, "mean_absolute_difference_in_changes_between_members_as_percent_of_their_mean_size": 31.2}}}, {"quantity": "the change in the top's vacuum level over the bottom's, with the dopants in the top layer, in eV", "methods_and_checks": ["Single points, in VASP unless another code is named, on r²SCAN+rVV10 structures that the learned potential PET-MAD searched, at 0 K with static nuclei. One-shot HSE06 is HSE06's energy and levels on r²SCAN+rVV10's orbitals, without self-consistency. Each member is in the lowest form that was found to keep its phase and its dopants' depth, and their sites in those needn't be alike. It hasn't been checked against measurements. A search with twice the effort, from another seed, found a lower form, by over 0.05 eV a cell, in 3 of 35 of the dopants' depths that keep their phase. The largest gain was 1.05 eV a cell, or 70% of their mean solution energy. With hydrogen on the faces, the levels depend on which of several nearly tied arrangements is lowest. In 33 of our first 94 watered films with several forms, those within 0.1 eV of each other differed by over 0.5 eV in the vacuum's step, and by up to 1.9 eV, or 30% of an ionisation energy. A doped film often has several nearly tied forms, and which is lowest can change the vacuum's step by 1 eV, or as much as its whole size."], "members": [{"member": "HfO2", "note": "Its record lists doubts. With the dopants in the middle, the bonds of a face's layer change by 0.48 Å, though the film passes our mark, so the values that count from it include that rearrangement. Its top is the polarisation's negative face.", "r²SCAN+rVV10": -0.04, "r²SCAN": -0.05, "PBEsol": -0.03, "LDA": -0.01}, {"member": "ZrO2", "note": "Its record lists doubts. With the dopants in the middle, the bonds of a face's layer change by 0.49 Å, though the film passes our mark, so the values that count from it include that rearrangement. Its top is the polarisation's negative face.", "r²SCAN+rVV10": -0.04, "r²SCAN": -0.05, "PBEsol": -0.04, "LDA": -0.02}, {"member": "Hf0.5Zr0.5O2", "note": "Its record lists doubts. With the dopants in the middle, the bonds of a face's layer change by 0.48 Å, though the film passes our mark, so the values that count from it include that rearrangement. Its top is the polarisation's negative face.", "r²SCAN+rVV10": -0.07, "r²SCAN": -0.07, "PBEsol": -0.06, "LDA": -0.04}], "agreement": {"margin": 0.05, "all methods": {"on_each_member's_sign": {"agree": 0, "disagree": 0, "too_close_to_tell": 3}, "on_each_pair's_order": {"agree": 0, "disagree": 0, "too_close_to_tell": 3}}, "r²SCAN against r²SCAN+rVV10": {"on_each_member's_sign": {"agree": 1, "disagree": 0, "too_close_to_tell": 2}, "on_each_pair's_order": {"agree": 0, "disagree": 0, "too_close_to_tell": 3}, "mean_difference": -0.00667, "mean_absolute_difference_as_percent_of_the_mean_size": 13.3, "mean_absolute_difference_in_changes_between_members_as_percent_of_their_mean_size": null}, "PBEsol against r²SCAN+rVV10": {"on_each_member's_sign": {"agree": 1, "disagree": 0, "too_close_to_tell": 2}, "on_each_pair's_order": {"agree": 0, "disagree": 0, "too_close_to_tell": 3}, "mean_difference": 0.00667, "mean_absolute_difference_as_percent_of_the_mean_size": 13.3, "mean_absolute_difference_in_changes_between_members_as_percent_of_their_mean_size": null}, "LDA against r²SCAN+rVV10": {"on_each_member's_sign": {"agree": 0, "disagree": 0, "too_close_to_tell": 3}, "on_each_pair's_order": {"agree": 0, "disagree": 0, "too_close_to_tell": 3}, "mean_difference": 0.0267, "mean_absolute_difference_as_percent_of_the_mean_size": 53.3, "mean_absolute_difference_in_changes_between_members_as_percent_of_their_mean_size": null}}}]}